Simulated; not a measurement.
{"material": "amorphous Al₈₃Ta₁₇ oxide", "family": "amorphous high-κ oxides", "design": {"base": "Al", "second": "Ta", "second_percent": 17, "third": null, "third_percent": 0, "fourth": null, "fourth_percent": 0, "nitrogen": 0}, "nominal_atomic_percent": {"Al": 31.09, "O": 62.55, "Ta": 6.37}, "method": "One cell of this glass, which learned potentials quenched from the melt and DFT then relaxed. One cell's values scatter about the glass's. Springs kept the hot anions from pairing. So fast a quench leaves more disorder than a real glass has, and the composition may really crystallise or unmix. VASP then calculated the cells in r²SCAN+rVV10 at one k-point, without spin. A cell counts as relaxed if no force is over 0.15 eV/Å. A learned potential proposes how the ions follow a strain or a field, and directions in which it slides are pinned. That can leave one cell's modulus a fifth too high. The moduli are Voigt's averages, an upper bound. Neighbours are counted within 1.32 times the cation's usual distance to its three nearest anions, and their means are over the cations. The mean bond length averages each kind of bond's median. The formation energy is from the elements' crystals and molecules, whose runs had their own cutoff and k-meshes, with no correction. The electrons' responses are plain r²SCAN's. The spectrum is of independent electrons on a finer mesh, with the empty bands raised by HSE06's shift. Tauc's line is fitted where α is 30,000 to 200,000 per cm, and no gap is given where it ends well below the cells' lowest transitions. The index is at 633 nm, from ε∞ in a finite field, with that spectrum's dispersion.", "check_against_measurements": {"summary": "Against measurements on dense films and bulk glasses of oxides and oxynitrides, this method's mean error, and its root-mean-square error in a change, were: density 1% low and 5% (45 cases); Young's modulus 18% low and 21% (29 cases); index 1% high and 3% (34 cases); dielectric constant κ 3% low and 37% (76 cases); Tauc gap 13% low and 23% (31 cases, and 1 with no value). Over amorphous materials of all sorts, they were 1% high and 2% for 50 bond lengths, and 1% high and 13% for 53 coordination numbers. No formation energy or thermal conductivity was compared.", "properties": {"density": {"bar": "met", "least_change_taken_as_resolved": "12%"}, "Young's modulus": {"bar": "missed, with an error in a change of 21% (23% among films), against a bar of 11% and 64% for predicting no change", "least_change_taken_as_resolved": "26%"}, "refractive index": {"bar": "missed, with an error in a change of 4.1% among films, against a bar of 3.5% and 19% for predicting no change", "least_change_taken_as_resolved": "7%"}, "dielectric constant κ": {"bar": "missed, with an error in a change of 37% (45% among films), against a bar of 15% and 90% for predicting no change", "least_change_taken_as_resolved": "57%"}, "Tauc gap": {"bar": "missed, with an error in a change of 23%, against a bar of 9% and 39% for predicting no change", "least_change_taken_as_resolved": "26%"}, "mean bond length": {"bar": "missed, with an error in a change of 2.7% among films, against a bar of 2% and 22% for predicting no change", "least_change_taken_as_resolved": "4%"}, "mean coordination number": {"bar": "missed, with an error in a change of 13% (15% among films), against a bar of 10% and 69% for predicting no change", "least_change_taken_as_resolved": "17%"}}}, "atoms_in_the_cell": {"Al": 31, "O": 64, "Ta": 7}, "density_g_per_cm3": 4.676, "youngs_modulus_gpa": 156.625, "mean_coordination": 4.842, "mean_bond_length_angstrom": 1.839, "formation_energy_ev_per_atom": -3.171, "bulk_modulus_gpa": 125.289, "shear_modulus_gpa": 60.63, "failures": [], "structure_from_the_learned_potential": {"cubic_cell_side_angstrom": 10.365, "positions_angstrom": {"Al": [[1.875, 7.74, 10.068], [4.758, 6.163, 6.332], [0.775, 5.1, 10.276], [8.161, 9.166, 4.543], [1.166, 4.559, 6.114], [0.436, 7.381, 2.286], [4.409, 6.201, 1.063], [5.751, 7.081, 3.804], [7.689, 1.678, 5.929], [4.028, 8.553, 5.222], [7.676, 1.492, 2.724], [9.111, 6.49, 8.913], [0.015, 9.995, 2.953], [6.383, 3.813, 4.14], [6.095, 5.235, 8.607], [7.145, 7.667, 7.117], [8.654, 3.354, 8.748], [1.029, 2.544, 2.157], [7.715, 9.531, 9.173], [5.732, 10.339, 6.452], [1.986, 6.916, 7.444], [4.689, 2.852, 6.558], [8.254, 4.838, 6.279], [2.871, 0.778, 7.364], [0.086, 2.032, 4.86], [9.91, 7.025, 5.242], [4.581, 8.58, 8.487], [0.236, 1.576, 7.36], [9.834, 4.719, 2.824], [3.2, 8.727, 2.26], [0.959, 9.306, 5.649]], "O": [[2.082, 4.76, 4.607], [0.82, 7.683, 6.299], [8.33, 7.687, 5.728], [3.214, 1.724, 5.879], [7.444, 2.387, 4.265], [7.127, 3.876, 9.483], [10.203, 3.137, 3.556], [7.712, 5.809, 7.676], [1.866, 2.039, 0.64], [6.975, 8.906, 0.385], [3.369, 5.191, 2.045], [7.311, 5.055, 4.877], [9.797, 2.012, 8.87], [7.207, 8.116, 3.373], [9.423, 1.191, 6.012], [9.32, 10.054, 9.755], [4.064, 9.818, 7.219], [8.288, 5.318, 2.242], [2.671, 2.57, 3.139], [0.821, 2.857, 6.26], [1.184, 0.095, 6.939], [8.395, 8.049, 8.421], [7.895, 2.811, 1.472], [8.7, 0.19, 3.335], [4.568, 9.697, 9.92], [9.703, 4.73, 9.243], [1.021, 6.589, 0.887], [3.537, 0.089, 2.392], [1.429, 8.779, 2.554], [6.288, 0.656, 2.086], [10.037, 8.891, 4.458], [5.32, 5.246, 10.258], [5.186, 4.555, 7.13], [0.081, 0.955, 1.672], [7.927, 6.319, 0.051], [5.933, 6.565, 1.986], [8.235, 3.228, 6.99], [9.372, 8.308, 1.825], [3.404, 7.637, 0.876], [1.51, 9.467, 10.274], [1.06, 0.796, 4.052], [2.149, 5.192, 7.316], [4.806, 5.616, 4.494], [5.775, 3.972, 2.472], [6.045, 1.712, 6.687], [5.49, 6.924, 8.022], [0.612, 6.856, 8.917], [4.825, 3.147, 4.74], [4.212, 7.979, 3.505], [4.803, 10.254, 4.845], [3.926, 2.294, 8.096], [4.613, 2.304, 0.34], [0.445, 4.127, 1.439], [5.741, 7.65, 5.613], [9.919, 5.344, 5.963], [10.336, 6.288, 3.576], [2.39, 4.47, 9.845], [7.313, 10.252, 5.623], [6.368, 9.252, 7.828], [3.357, 7.225, 6.208], [2.977, 7.755, 8.685], [2.526, 9.469, 4.879], [1.808, 1.451, 8.714], [6.964, 0.828, 9.524]], "Ta": [[7.014, 4.434, 1.079], [7.646, 7.609, 1.482], [0.474, 0.597, 10.166], [3.553, 4.314, 3.638], [3.063, 2.774, 9.732], [3.213, 0.802, 4.117], [5.601, 0.657, 0.361]]}}, "structure_relaxed_by_dft": {"cubic_cell_side_angstrom": 10.355, "positions_angstrom": {"Al": [[1.87, 7.732, 10.058], [4.749, 6.158, 6.33], [0.773, 5.108, 10.257], [8.159, 9.152, 4.537], [1.166, 4.553, 6.103], [0.439, 7.375, 2.292], [4.396, 6.192, 1.059], [5.746, 7.077, 3.806], [7.688, 1.674, 5.921], [4.024, 8.544, 5.223], [7.675, 1.477, 2.718], [9.095, 6.476, 8.905], [0.017, 9.977, 2.944], [6.387, 3.807, 4.124], [6.086, 5.227, 8.601], [7.139, 7.66, 7.116], [8.639, 3.338, 8.735], [1.038, 2.56, 2.143], [7.703, 9.532, 9.164], [5.733, 10.323, 6.441], [1.981, 6.911, 7.438], [4.691, 2.846, 6.549], [8.247, 4.839, 6.27], [2.883, 0.793, 7.362], [0.091, 2.023, 4.855], [9.903, 7.024, 5.237], [4.571, 8.572, 8.477], [0.25, 1.572, 7.358], [9.823, 4.712, 2.822], [3.2, 8.723, 2.256], [0.955, 9.311, 5.639]], "O": [[2.076, 4.767, 4.599], [0.816, 7.689, 6.303], [8.323, 7.68, 5.73], [3.221, 1.733, 5.865], [7.445, 2.383, 4.254], [7.114, 3.871, 9.461], [10.2, 3.129, 3.551], [7.696, 5.802, 7.666], [1.865, 2.053, 0.628], [6.954, 8.909, 0.387], [3.364, 5.183, 2.042], [7.3, 5.056, 4.869], [9.78, 2.004, 8.857], [7.203, 8.101, 3.376], [9.418, 1.188, 6.013], [9.301, 10.052, 9.758], [4.062, 9.805, 7.202], [8.278, 5.304, 2.235], [2.651, 2.563, 3.144], [0.827, 2.853, 6.252], [1.204, 0.101, 6.932], [8.38, 8.036, 8.43], [7.883, 2.787, 1.463], [8.695, 0.178, 3.327], [4.554, 9.687, 9.905], [9.683, 4.715, 9.236], [1.024, 6.588, 0.892], [3.541, 0.094, 2.374], [1.43, 8.776, 2.551], [6.273, 0.648, 2.11], [10.029, 8.867, 4.449], [5.31, 5.236, 10.249], [5.175, 4.551, 7.124], [0.102, 0.957, 1.682], [7.909, 6.307, 0.049], [5.919, 6.564, 1.983], [8.22, 3.227, 6.976], [9.363, 8.295, 1.825], [3.398, 7.63, 0.876], [1.506, 9.456, 10.264], [1.055, 0.768, 4.074], [2.147, 5.187, 7.306], [4.794, 5.621, 4.496], [5.763, 3.975, 2.467], [6.046, 1.709, 6.672], [5.486, 6.922, 8.02], [0.607, 6.835, 8.912], [4.833, 3.152, 4.734], [4.212, 7.98, 3.499], [4.802, 10.238, 4.837], [3.937, 2.273, 8.086], [4.616, 2.309, 0.349], [0.439, 4.133, 1.431], [5.733, 7.647, 5.613], [9.911, 5.339, 5.961], [10.321, 6.279, 3.577], [2.399, 4.493, 9.842], [7.312, 10.241, 5.612], [6.365, 9.245, 7.819], [3.352, 7.221, 6.21], [2.969, 7.751, 8.676], [2.526, 9.451, 4.874], [1.811, 1.465, 8.708], [6.945, 0.842, 9.519]], "Ta": [[7.005, 4.419, 1.066], [7.628, 7.6, 1.48], [0.475, 0.605, 10.158], [3.557, 4.31, 3.638], [3.066, 2.79, 9.717], [3.207, 0.793, 4.113], [5.59, 0.643, 0.376]]}}, "run_times": ["melt and quench on the learned potential PET-MAD-S 1.6 (with VASP's single points, to correct its pressure), 5 runs (96 to 102 atoms): 4,668 to 6,677 s each on 4 vCPUs (AMD EPYC).", "r²SCAN+rVV10 relaxation in VASP, 6 runs (96 to 102 atoms): 305 to 551 s each on 16 vCPUs (AMD EPYC).", "r²SCAN response to a field in VASP, 4 runs (96 to 102 atoms): 913 to 1,557 s each on 16 vCPUs (AMD EPYC).", "r²SCAN+rVV10 force constants in VASP, 4 runs (96 to 102 atoms): 405 to 515 s each on 16 vCPUs (AMD EPYC, Intel Xeon).", "r²SCAN+rVV10 elastic constants in VASP, 6 runs (96 to 102 atoms): 614 to 1,296 s each on 16 vCPUs (AMD EPYC).", "HSE06 levels in VASP, 4 runs (96 to 102 atoms): 93 to 208 s each on 16 vCPUs (AMD EPYC, Intel Xeon).", "r²SCAN optical spectrum in VASP, 4 runs (96 to 102 atoms): 289 to 430 s each on 16 vCPUs (AMD EPYC, Intel Xeon).", "melt and quench on the learned potential PET-MAD-S 1.6 (102 atoms): 3,416 s on 4 vCPUs (Intel Xeon)."]}